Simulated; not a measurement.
{"formula": "Na2GaPuBr6", "space_group": "R3", "property": "refractive index and optical absorption", "method": {"name": "r²SCAN+rVV10 by independent particles, moved to HSE06's gap, without excitons, local fields, phonons or spin–orbit coupling", "program": "dft", "known_error": "We have no test on magnets, and in our tests on 54 other crystals with direct gaps over 1.2 eV, it missed the refractive index measured below the gap by 3% on average."}, "notes": ["Spin–orbit coupling, which is left out, splits a partly filled f shell, and may change the gap and this spectrum markedly.", "The onsets share the error of HSE06's gap. We have no test on such magnets, and in our tests on four magnetic dioxides of actinides HSE06 missed the measured gap by 0.3 eV on average.", "Coordinates of k are in the reciprocal axes of the conventional cell.", "The remaining notes are on the crystal's structure and ground state.", "A partly filled 5f shell has several states in r²SCAN, and a calculation can end in one that is up to 0.1 eV per atom above the lowest, with another gap and another ranking of the magnetic orders.", "r²SCAN puts the filled 5f levels of plutonium too high and the empty ones too low, so the real gap may be much wider than r²SCAN's, as it was by 1.5 to 2 eV in our tests of three dioxides.", "With spin–orbit coupling a gap in r²SCAN+rVV10 is usually too narrow, so it needn't be nearer the real one than the gap without.", "r²SCAN+rVV10 can choose the wrong magnetic order, or give one to a crystal that really has none."], "caution": "Some of these results are doubtful; see the notes after them.", "structure": {"cell": {"a": 7.386, "c": 20.201}, "sites": [["Na", "3a", 0, 0, 0], ["Na", "3a", 0, 0, 0.4892], ["Ga", "3a", 0, 0, 0.1932], ["Pu", "3a", 0, 0, 0.6816], ["Br", "9b", 0.0249, 0.7112, 0.5905], ["Br", "9b", 0.0163, 0.3403, 0.7551]], "relaxed_in": "r²SCAN+rVV10", "starting_structure": "a calculated one from the Alexandria database"}, "values": {"refractive_index_at_long_wavelengths": 1.83, "electronic_permittivity": 3.34, "refractive_index_at_589_nm": 1.87, "birefringence_at_long_wavelengths": 0.008, "birefringence_at_589_nm": 0.009, "abbe_number": 24, "onset_of_direct_absorption_at_1_per_μm_eV": 3.07, "onset_above_band_gap_eV": 0.23, "onset_of_direct_absorption_at_10_per_μm_eV": 5.17, "direct_absorption_at_589_nm_per_μm": 0, "efficiency_of_an_ideal_solar_cell_0.5_μm_thick_by_direct_absorption_percent": 2.8}, "ground_state": {"method": "r²SCAN+rVV10", "program": "dft", "energy_above_hull_meV_per_atom": 70, "magnetic_order": "ferromagnetic", "kind_of_order_is_decided_in_this_method": false}, "notes_on_the_results": {"notes": ["Every transition is moved up by 1.79 eV, which makes the least direct gap 2.88 eV, as in HSE06. The band gap in HSE06 is 2.84 eV, and without phonons nothing is absorbed between the two.", "The transition across r²SCAN+rVV10's least direct gap, at the zone-boundary point k = (0, 0.5, 1), is forbidden or nearly so: its Kane energy 2|p|²/m is under 0.01 eV. No transition at that point up to 3.0 eV higher has a mean Kane energy of 1 eV.", "The polarisations' onsets lie close together: their spread, from where one reaches 1 per μm to where all do, is 0.02 eV.", "Up to 10 eV, the mean ε₂, smoothed by 0.1 eV, has peaks of 0.30 at 3.9 eV, 3.5 at 6.2 eV and 4.5 at 7.9 eV.", "Sunlight (AM1.5G) offers 2.8 mA/cm² above the band gap of 2.84 eV, of which a film 500 nm thick on a mirror, with no reflection at its front, absorbs 1.2. With only the radiative loss of a perfect absorber with that gap, a film's efficiency would be 2.8%. That is as uncertain as the absorption near the edge.", "The shift exceeds the gap that it corrects, so the strength of the absorption near the edge is uncertain. Where that absorption is strong, the index is uncertain too, even at long wavelengths. In a magnet one shift for all transitions is crude, and those within an ion's own shell, which colour many such crystals, are missing. Its magnetic order, with its orbitals, has less symmetry than the given structure, and so adds to any difference between polarisations. Domains, or warmth, would average that part out. With Pu, spin–orbit coupling could lower the edge by anything from almost nothing to about 1.2 eV, and no value from this spectrum is corrected for that. If p, d or f levels of Pu form a band edge, spin–orbit coupling mixes them, which can brighten a weak or forbidden transition, though not one that parity forbids. r²SCAN+rVV10 misplaces the f levels of Pu, so the transitions from or to them are unreliable.", "The order of its spins splits polarisations that the given structure makes alike, so the spread of the onsets is unsure, and the birefringence may owe something to that order.", "The remaining notes are on the crystal's structure and ground state.", "The ground state's moments on plutonium are the spins alone, without the orbital moments that spin–orbit coupling brings. The real moments on plutonium, and their order, may be quite different, or they may vanish.", "The magnetic order is undecided, since the lowest states are too close to rank with confidence.", "A distortion to a lower symmetry shifts atoms by up to 0.04 Å, which is averaged out in the structure that is given."]}, "run_times": {"this_property": ["HSE06 single point with band energies, 2 runs (10 atoms, 3×3×3 k-mesh, bands at 9 k-points, spin-polarised): 8.2 to 14 min each on 16 vCPUs (Intel Xeon).", "PBEsol+U single point, 2 runs (10 atoms, 8 k-points, spin-polarised): 13 to 90 s each on 4 vCPUs (Intel Xeon).", "PBEsol+U search for the lowest filling of the orbitals (10 atoms, 8 k-points, spin-polarised, light settings): 1.7 min on 4 vCPUs (Intel Xeon).", "r²SCAN+rVV10 single point with independent-particle optics, 2 runs (10 atoms, 5×5×5 k-mesh, spin-polarised): 7.6 min (1 k-point for the optics, 29 empty bands) and 15 min (68 empty bands, k·p interpolation between the k-points) on 16 vCPUs (Intel Xeon).", "Together these used 12 vCPU-hours."]}}